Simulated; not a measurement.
{"formula": "CuGa5", "space_group": "Cmmm", "property": "plasma frequency and Fermi velocity", "method": {"name": "r²SCAN", "program": "The DFT code and BoltzTraP2 26.3.1", "known_error": "In our tests on 28 metals, its plasma frequencies missed the measured ones by 13% in the median and were mostly too high, most of all in the magnets Fe and FeSn, at 1.7 and 2.6 times the measured."}, "notes": ["BoltzTraP2 interpolated the bands from 6285 irreducible k-points. The sums over the Fermi surface are at 300 K, without spin–orbit coupling. The plasma frequency is Drude's, unscreened. All electrons are taken to have one mean free path λ, which isn't calculated. Correlations that make electrons heavier are left out."], "caution": "The crystal's structure or ground state is in some doubt; see the notes after the results.", "values": {"plasma_frequency_eV": 8.89, "rms_fermi_velocity_1e5_m_per_s": 12.1, "resistivity_times_mean_free_path_1e-16_ohm_m2": 7.86, "lowest_plasma_frequency_eV": 7.62, "highest_plasma_frequency_eV": 9.86, "resistivity_times_mean_free_path_along_best_axis_1e-16_ohm_m2": 6.38, "resistivity_times_mean_free_path_along_worst_axis_1e-16_ohm_m2": 10.6}, "structure": {"cell": {"a": 4.051, "b": 19.271, "c": 2.682}, "sites": [["Cu", "2a", 0, 0, 0], ["Ga", "2c", 0.5, 0, 0.5], ["Ga", "4i", 0, 0.3014, 0], ["Ga", "4j", 0, 0.1202, 0.5]], "relaxed_in": "r²SCAN", "starting_structure": "a calculated one from the Alexandria database"}, "ground_state": {"method": "r²SCAN", "program": "dft", "energy_above_hull_meV_per_atom": 132, "magnetic_order": "none"}, "notes_on_the_results": {"notes": ["The plasma frequency is 9.86 eV along c, 9.05 along a and 7.62 along b, with a root mean square of 8.89. On their own k-mesh, these sums have 0.36 states per eV and atom at the Fermi level.", "The resistivity times λ is 6.38 × 10⁻¹⁶ Ω m² along c, 7.68 along a and 10.6 along b, with a harmonic mean of 7.86.", "The remaining notes are on the crystal's structure and ground state.", "The crystal's relaxation moved far from the starting structure.", "Another structure of this formula, one from Alexandria in space group I4/mcm, lies 58 meV per atom below the crystal."]}, "run_times": {"this_property": ["r²SCAN single point with band energies (6 atoms, 480 k-points, bands at 135 k-points): 41 s on 4 vCPUs (Intel Xeon).", "r²SCAN single point with band energies, 10 runs (6 atoms, 480 k-points): from 6 s (bands at 345 k-points) to 34 s (bands at 2,095 k-points) on 16 vCPUs (Intel Xeon), summing to 2.9 min.", "BoltzTraP2, band interpolation and Boltzmann transport, 4 runs (6 atoms, 6 bands): from 9 s (135 irreducible k-points) to 39 s (2,304 irreducible k-points) on 4 vCPUs (AMD EPYC), summing to 72 s.", "BoltzTraP2, band interpolation and Boltzmann transport (6 atoms, 6 bands, 6,285 irreducible k-points): 2.2 min on 32 vCPUs (AMD EPYC).", "Together these used 2.1 vCPU-hours."]}}